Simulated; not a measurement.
{"formula": "Sr3AgGa", "space_group": "Cmcm", "property": "optical response and colour of a metal", "method": {"name": "r²SCAN+rVV10", "program": "dft", "known_error": "In our tests on 21 metals, its reflectance near 633 nm missed the measured one by 4 percentage points in the median, but by 19 to 28 in copper, TiN and AuAl₂, and in an earlier test by 38 in VN."}, "notes": ["The spectrum is that of independent particles, without local fields or spin–orbit coupling. The free electrons' damping isn't calculated, but taken as 0.1 eV. The transitions between bands are smeared by 0.1 eV, and their lifetimes, which would smooth peaks and dips, are left out.", "A reflectance is a flat surface's at normal incidence, and the colour is that of its mirror reflection in daylight. They and ε are means over polarisations. The film is free-standing and has that mean ε, and the sunlight is AM1.5G. The sphere is far smaller than the wavelength, and a value for a range is a mean over photon energy. The dip is the lowest clear local minimum from 390 to 750 nm, and its place is only rough.", "r²SCAN+rVV10 puts the filled d bands of Ag too high, so any transitions from them begin too low, in a true metal by some tenths of an eV. Local fields would change ε most for light polarised perpendicular to its layers.", "The lowest plasmon is taken as the first energy at which ε₁ rises through zero with an ε₂ under 2, or under 5 if that zero is sharp. The strongest peak of energy loss can lie far higher. Over 8 eV ε₁ often grazes zero, so the plasmon can be many eV wide, and another zero could have counted. Its energy hasn't been tested against measurement."], "values": {"unscreened_plasma_energy_of_free_electrons_eV": 3.06, "least_unscreened_plasma_energy_over_polarisations_eV": 2.77, "polarisation_of_plasmon_and_onset": "along c", "lowest_plasmon_eV": 9.59, "interband_onset_eV": null, "reflectance_percent": {"450 nm": 48, "550 nm": 55, "633 nm": 61, "650 nm": 61}, "permittivity_at_633_nm": {"ε1": -6.3, "ε2": 8.5}, "dip_in_reflectance": {"wavelength_nm": 490, "reflectance_percent": 43}, "interband_ε2": {"0.5 eV": 66, "0.75 eV": 33, "1 eV": 24, "1.25 eV": 19, "1.5 eV": 15, "2 eV": 8.1, "3 eV": 5.1, "5 eV": 4.0}, "plasmonic_quality_−ε1/ε2_at_633_nm": 0.74, "colour_CIELAB": {"L*": 78, "a*": 6, "b*": 7, "C*": 9}, "sunlight_absorbed_by_an_opaque_piece_percent": 39, "daylight_through_a_10_nm_film_percent": 49, "width_of_hyperbolic_range_eV": 0.0, "absorption_of_a_small_sphere_in_water_um2_per_um3": {"400 to 700 nm": 39, "700 to 1350 nm": 7.6}, "mean_interband_ε2_from_800_to_2500_nm": 27}, "structure": {"cell": {"a": 5.536, "b": 21.966, "c": 5.532}, "sites": [["Sr", "4c", 0, 0.0779, 0.25], ["Sr", "4c", 0, 0.2491, 0.25], ["Sr", "4c", 0, 0.4197, 0.25], ["Ag", "4c", 0, 0.6629, 0.25], ["Ga", "4c", 0, 0.841, 0.25]], "relaxed_in": "r²SCAN+rVV10", "starting_structure": "a calculated one from the Alexandria database"}, "ground_state": {"method": "r²SCAN+rVV10", "program": "dft", "energy_above_hull_meV_per_atom": 54, "magnetic_order": "none"}, "notes_on_the_results": {"notes": ["The free electrons' plasma energy is 3.06 eV (3.1 along a, 2.8 along b and 3.3 along c). The plasmon is given for light polarised along c, where the crystal conducts best. That polarisation's ε₁ first rises through zero at 4.36 eV, but with an ε₂ of 2.8 that is too damped to count as a plasmon. With such a loss a zero counts only if its width is under a fifth of its energy, and this one's width is 1.98 eV. The lowest zero that is sharp, or has little loss, is the plasmon at 9.59 eV. By axis, the lowest plasmons are: 7.11 eV (a zero at 4.19 eV is too damped) along a, 4.20 eV along b and none under 8 eV (a zero at 4.36 eV is too damped) along c.", "Up to 8 eV, the mean ε₂ of the transitions between bands has a local peak of 4.0 at 5.0 eV. For light polarised along c, the ε₂ of the transitions between bands is already over 1 at 0.3 eV, the lowest energy that is looked at, so no onset is given. A clear window, in which it stays under 1 just above the plasmon, is looked for only where the plasmon lies under 5 eV.", "At 633 nm, by axis, ε is −7.1 + 9.6i along a, −7.0 + 6.1i along b and −4.8 + 9.8i along c. Depending on the polarisation, it reflects 61% along a, 66% along b and 55% along c, a contrast of 11 points.", "Between 0.5 and 5 eV, a small sphere of it in water absorbs with its most prominent peak at 3.39 eV, where its cross-section for each volume is 88 μm² per μm³ and ε is −2.6 + 3.2i for the polarisation that absorbs most. The sphere's plasmon needs ε₁ near −3.5 and a small ε₂.", "From 4.84 eV to 5.19 eV, ε₁ is negative for one polarisation and positive for another, and that is the widest of several such stretches. But to count as hyperbolic it has to be larger in size than ε₂ in both, and no such range is 0.05 eV wide. Within that stretch it comes nearest at 4.96 eV, where ε is −0.11 + 3.8i along a, 0.65 + 4.2i along b and −0.63 + 4.1i along c."]}, "run_times": {"this_property": ["r²SCAN+rVV10 single point with independent-particle optics (10 atoms, 196 k-points, 183 bands, k·p interpolation between the k-points): 3.0 min on 4 vCPUs (AMD EPYC)."]}}